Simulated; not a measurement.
{"formula": "NaLi3SiO4", "space_group": "I4_1/a", "property": "point defect", "of": {"defect": "P on Si's site"}, "method": {"name": "r²SCAN supercell at one k-point, searched from several starting structures in PBEsol, corrected for its size, and set against HSE06's band edges", "program": "VASP 6.6.1, with our DFT code for the band edges and the permittivity, and pydefect 0.10.1 for the correction"}, "notes": ["Charges from +1 to −1 were calculated, in a supercell of 72 atoms whose images lie 9.9 Å apart. There, at one mean-value k-point, away from Γ, VASP relaxed ten defect structures with PBEsol, and then, with r²SCAN, the best at each charge that the defect held. A relaxation stops, often at its first step in the second functional, once it is predicted to gain under 4 meV more in the first or 8 meV in the second, and that gain is counted. One that runs out of steps may have up to 50 meV left. The size correction (after Kumagai and Oba) uses a static permittivity of 7.4 to 8.1 by axis.", "The remaining notes are on the crystal's structure and ground state.", "The gap in r²SCAN is typically 20 to 30% too narrow, by our tests."], "caution": "Some of these results are doubtful; see the notes after them.", "structure": {"origin_choice": 2, "cell": {"a": 10.731, "c": 12.571}, "sites": [["Na", "16f", 0.2214, 0.0136, 0.4046], ["Li", "16f", 0.0003, 0.385, 0.3212], ["Li", "16f", 0.0201, 0.092, 0.056], ["Li", "16f", 0.03, 0.0895, 0.5632], ["Si", "16f", 0.0383, 0.0691, 0.8054], ["O", "16f", 0.0397, 0.3982, 0.9138], ["O", "16f", 0.0519, 0.4234, 0.7009], ["O", "16f", 0.0829, 0.4235, 0.1834], ["O", "16f", 0.0951, 0.4138, 0.453]], "relaxed_in": "r²SCAN", "starting_structure": "a measured one from the Crystallography Open Database"}, "values": {"host_band_gap_eV": 6.47, "stable_charges": [1, 0], "further_charges_may_be_stable": true, "transition_levels": [{"charges": "+1/0", "above_valence_band_eV": null, "below_conduction_band_eV": null}], "formation_energy_with_fermi_level_at_valence_band_top_eV": {"+1": -3.73, "0": null, "-1": 8.11}, "formation_energy_with_fermi_level_in_mid_gap_eV": -0.49, "growth_for_these_energies": {"favours_the_defect": "most", "chemical_potentials_from_elements_at_0_K_eV": {"P": -0.95, "Si": -2.55}, "in_equilibrium_with": ["solid Li₂O from the Materials Project", "solid Na₃P from the Materials Project", "solid Li₃PO₄ from the Materials Project", "solid NaLi₂PO₄ from the Materials Project"]}, "unpaired_electrons": {"+1": 0, "0": 1}}, "ground_state": {"method": "r²SCAN", "program": "our DFT code", "energy_above_hull_meV_per_atom": 0, "magnetic_order": "none"}, "notes_on_the_results": {"notes": ["Aligned by the mean electrostatic potential, HSE06's valence-band top lies 0.82 eV below r²SCAN's, and its conduction-band bottom 0.20 eV above r²SCAN's, whose gap is 5.46 eV with the supercell's settings. Unless it is said below, a deep level stays put while those edges move, so its depth changes by that edge's shift.", "It isn't known whether the defect can turn negative.", "At a charge of +1, it has 4 O at 1.54 Å, where Si had 4 O at 1.64 Å. At a charge of 0 the defect has the localised electron. 28% of its orbital is on one P, with 60% in all on three O nearby. The P's 4 bonds to O, of 1.54 Å, lengthen by between 0.07 and 0.14 Å. The P moves 0.27 Å relative to those neighbours.", "At a charge of −1 it or the atoms near it can rearrange, but the best such structure that was found misses being stable by 0.19 eV where it comes nearest: it has 4 O at 1.67 to 1.81 Å, where Si had 4 O at 1.64 Å, and lies 0.4 Å off the site.", "The following capture's numbers are only for information, and aren't settled, since the energy of one of its two charges isn't. At a charge of 0 the defect can capture a hole from the valence-band top, which frees 5.18 eV. The atoms then move, by 2.7 amu^½ Å in mass-weighted distance, and give 3.32 eV to phonons, so the emission peaks at 1.85 eV. Of that relaxation, 0.59 eV is the correction for the cell's size, mostly for the ions' polarisation beyond it. The motion and its forces are only those within the cell. By the forces that set off that motion, the phonons' mean energy is 68 meV, and so the Huang–Rhys factor is 49. That makes the band 1.12 eV wide at half its height in the cold, and 1.21 eV at 300 K. The two states' parabolas cross 0.26 eV up, which is the classical barrier to capture without light. Any error in HSE06's gap passes into these energies.", "At a charge of 0 the electron is loosely trapped. In our tests such ones came out up to 1.1 eV deeper than in HSE06, so that charge's energy and levels aren't settled.", "These numbers aren't settled, and are only for information. With the Fermi level at the valence-band top, the formation energy came out at 1.45 eV at a charge of 0. A localised carrier's energy is from an orbital of the distorted cell without it, and moves with its band edge from r²SCAN to HSE06. Counted from the valence-band top, the runs put the level (+1/0) at 5.18 eV.", "O₂ is taken as no richer than at 1000 K and 1 bar, and all else is at 0 K. With the Fermi level less than 3.73 eV above the valence-band top its energy is below zero, so it would form until it had pushed the Fermi level back.", "Only the nearest neighbours are listed, so longer bonds may be left out. HSE06 often makes so wide a gap too narrow, by a few tenths of an eV or, in the widest, by over 2 eV, so levels may lie further from one edge or both than is given, and one just inside the true gap may be missed. The edges' error also passes into the formation energies of charged states, and of those with a shallow or localised carrier."], "on_the_method": {"known_error": "Twenty donors' levels were 0.15 eV from measured ones on average, but the seven deeper than 0.1 eV were 0.4 off and the worst 1.4; formation energies were 0.5 eV off for Schottky and Frenkel pairs, nearly all in halides, and a like calculation of neutral oxygen vacancies was 0.8 eV off."}}, "run_times": {"this_property": ["Our DFT code, r²SCAN single point (72 atoms, 16 k-points): 7 s on 16 vCPUs (AMD EPYC).", "Our DFT code, HSE06 single point with band energies (72 atoms, 2×2×2 k-mesh, bands at 2 k-points): 4.9 min on 16 vCPUs (AMD EPYC).", "Our DFT code, r²SCAN single point with band energies (72 atoms, 3×3×3 k-mesh, bands at 4 k-points): 11 s on 16 vCPUs (AMD EPYC).", "Our DFT code, r²SCAN DFPT Γ-point phonons, permittivity and Born charges with their ground state (72 atoms, 16 k-points, further k-points of its own for the field's response): 4.5 min on 16 vCPUs (AMD EPYC).", "pydefect, finite-size charge corrections, 12 runs: 2 to 3 s each on 4 vCPUs (AMD EPYC), summing to 32 s.", "Its runs, timed or not, include those on the perfect crystal, and any on an element, but not those behind its hull of competing phases."]}}